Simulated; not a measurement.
{"formula": "RbYTe2", "space_group": "P6_3/mmc", "property": "electric field gradients and quadrupole couplings", "method": {"name": "r²SCAN+rVV10", "program": "dft", "known_error": "In our tests on 74 crystals, 83 quadrupole couplings of various elements lay typically 10% from the measured ones, and within 25% four times in five, though small ones can be far off."}, "notes": ["The gradients are for atoms at rest. Vzz is the tensor's principal value of largest size. A coupling is the size of eQVzz/h, for the isotope's tabulated quadrupole moment Q (Stone, IAEA, INDC(NDS)-0833, 2021).", "Spin–orbit coupling is left out, which can move the gradients at and beside Te. In our tests it moved some heavy elements' by next to nothing, and Bi's in Bi₂Se₃ by over half.", "The remaining notes are on the crystal's structure and ground state.", "The gap in r²SCAN+rVV10 is typically 20 to 30% too narrow, by our tests.", "With spin–orbit coupling a gap in r²SCAN+rVV10 is usually too narrow, so it needn't be nearer the real one than the gap without."], "values": {"sites": {"Rb": {"Vzz_1e21_V_per_m2": -4.02, "asymmetry": 0.0, "Vzz_axis": "along c", "isotope": "87Rb", "quadrupole_coupling_size_MHz": 13.0, "highest_NQR_line_MHz": 6.49}, "Y": {"Vzz_1e21_V_per_m2": 0.16, "asymmetry": 0.0}, "Te": {"Vzz_1e21_V_per_m2": -0.7, "asymmetry": 0.0}}}, "structure": {"cell": {"a": 4.48, "c": 16.929}, "sites": [["Rb", "2c", "1/3", "2/3", 0.25], ["Y", "2a", 0, 0, 0], ["Te", "4f", "1/3", "2/3", 0.6009]], "relaxed_in": "r²SCAN+rVV10", "starting_structure": "a calculated one from the Materials Project"}, "ground_state": {"method": "r²SCAN+rVV10", "program": "dft", "energy_above_hull_meV_per_atom": 0, "magnetic_order": "none"}, "run_times": {"this_property": ["r²SCAN+rVV10 single point with electric field gradients (8 atoms, 243 k-points): 14 s on 4 vCPUs (AMD EPYC)."]}}